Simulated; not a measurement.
{"formula": "LiCaPO4", "space_group": "P31c", "property": "lattice thermal conductivity", "of": {"temperature_K": 300}, "method": {"name": "harmonic phonons by finite displacements in r²SCAN", "program": "Our DFT code for the forces and phonopy 4.13 for the interpolation, with our own scripts for the force constants and sums", "known_error": "In our tests of r²SCAN, 11 of 136 crystals with a measured structure had an imaginary mode, and in 7 crystals whose lowest mode was at 20i to 73i cm⁻¹, VASP's lay within 9 cm⁻¹ of it."}, "notes": ["The remaining notes are on the crystal's structure and ground state.", "The gap in r²SCAN is typically 20 to 30% too narrow, by our tests."], "caution": "Some of these results are doubtful; see the notes after them.", "structure": {"cell": {"a": 7.493, "c": 9.98}, "sites": [["Li", "6c", 0.0415, 0.234, 0], ["Ca", "6c", 0.0157, 0.533, 0.2226], ["P", "2a", 0, 0, 0.245], ["P", "2b", "1/3", "2/3", 0.5002], ["P", "2b", "1/3", "2/3", 0.9287], ["O", "2a", 0, 0, 0.3998], ["O", "2b", "1/3", "2/3", 0.0829], ["O", "2b", "1/3", "2/3", 0.3452], ["O", "6c", 0.1036, 0.8786, 0.1917], ["O", "6c", 0.1646, 0.4589, 0.5543], ["O", "6c", 0.2144, 0.4464, 0.8718]], "relaxed_in": "r²SCAN", "starting_structure": "a measured one from the Crystallography Open Database"}, "values": {"conductivity_W_per_m_K": null}, "ground_state": {"method": "r²SCAN", "program": "our DFT code", "energy_above_hull_meV_per_atom": 4, "magnetic_order": "none"}, "notes_on_the_results": {"notes": ["No conductivity was calculated, since the Boltzmann equation needs every phonon to be real.", "There are imaginary modes at 2 of the 4 wavevectors that were calculated. The lowest calculated mode is 45i cm⁻¹ at M. It has 70% of its kinetic energy on O and 26% on Ca, and moves the atoms mostly perpendicular to c. O moves furthest. So the crystal would distort at 0 K, unless zero-point motion prevents it. Heat can make such a structure stable, which harmonic phonons can't show."]}, "run_times": {"this_property": ["Our DFT code, r²SCAN single point (42 atoms, 24 k-points): 27 s on 4 vCPUs (AMD EPYC).", "Our DFT code, r²SCAN single point, 189 runs: from 10 s (42 atoms, 24 k-points) to 27 s (84 atoms, 12 k-points) on 16 vCPUs (AMD EPYC), summing to 64 min.", "Our DFT code, r²SCAN DFPT permittivity and Born charges with their ground state (42 atoms, 3×3×3 k-mesh, further k-points of its own for the field's response): 24 s on 16 vCPUs (AMD EPYC).", "phonopy, phonon spectrum and thermal properties from given force constants (42 atoms): 36 s on 4 vCPUs (Intel Xeon).", "phonopy, phonon density of states from given force constants (42 atoms): 10 s on 4 vCPUs (Intel Xeon).", "Together these used 17 vCPU-hours."]}}